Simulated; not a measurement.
{"title": "C₂H₅* + H* → C₂H₆(g), at two neighbouring top atoms (Al–C₂H₅ and Al–H) on otherwise H-covered AlN(0001)", "sort": "recombinative desorption", "process": "epitaxy on AlN from the vapour, or its doping, pretreatment or contamination", "equation": "C₂H₅* + H* → C₂H₆(g)", "surface": "H-covered AlN(0001): the face that ends in Al. Three top atoms in four bear H, except at the reacting site. The site is two neighbouring top atoms (Al and Al), of which the first bears C₂H₅ and the second H. In the equation, * marks a group on the surface.", "series": [{"series": "recombinative desorption, as the reaction changes (crystal: AlN; face: (0001); cover of the other sites: H; site: two neighbouring top atoms)", "what_changes": "the reaction", "here": "C₂H₅* + H* → C₂H₆(g), at two neighbouring top atoms (Al–C₂H₅ and Al–H), with one top atom in four uncovered"}, {"series": "recombinative desorption, as the crystal changes (reaction: C₂H₅* + H* → C₂H₆(g); face: (0001); cover of the other sites: H; site: two neighbouring top atoms)", "what_changes": "the crystal", "here": "AlN, at two neighbouring top atoms (Al–C₂H₅ and Al–H), with one top atom in four uncovered"}, {"series": "recombinative desorption, as the face changes (reaction: C₂H₅* + H* → C₂H₆(g); crystal: AlN; cover of the other sites: H)", "what_changes": "the face", "here": "(0001), at two neighbouring top atoms (Al–C₂H₅ and Al–H), with one top atom in four uncovered"}], "method": {"slab": "The slab has 8 atomic layers, and was built at the bulk's r²SCAN+rVV10 lattice constants. Its lowest two layers are held, as is the underside's ending of H on three dangling bonds in four and BF₃ on the fourth. The top's reconstruction and cover were chosen, and weren't tested against others. For this record DFT relaxed all but the 45 held atoms of the slab's 132 (Al₄₈B₃C₂H₂₂N₄₈F₉), in a periodic cell of 10.75 by 10.75 Å at 120° (1.00 nm²) that is 27.5 Å high.", "dft": "Plane-wave PAW DFT in our DFT code, with a cutoff of 570 eV (around which the plane waves fade out), a 2×2 mesh of k-points shifted from Γ by 0.5 and 0.5 of a step, Gaussian smearing of 0.02 eV and a dipole correction. Each gas is one molecule in a box, at the same cutoff. Structures were converged on r²SCAN+rVV10's own forces, to 0.03 eV/Å unless a doubt says otherwise, by our optimiser, in which a learned potential only chooses the next point. Each energy is then a single point with a search for lower electronic states, magnetic ones included. The values in HSE06-D3(BJ), rev-vdW-DF2, RPBE and ωB97M-V are such single points on r²SCAN+rVV10's structures, and not those methods' own minima or saddles. RPBE has no dispersion term, so can put a state that dispersion binds, as it does a large adsorbed molecule, far too high.", "search": "Paths were searched with the potential PET-MAD (PET-MAD-S 1.6, learned from r²SCAN without spin), with D3(BJ) added. From 1 choice of reacting atoms it relaxed 107 poses with the bonds half made, tried to climb from 13 of them to saddles, and drove the bonds from 10 other starts, and found 12 paths, repeats included. 5 of the lowest paths were then tried in DFT. The record gives one that runs downhill from the gas if there is one, and otherwise the lowest, preferring those without side reactions. Each saddle has a negative curvature in DFT, and was followed down on both sides. A lower path, or another reaction altogether, may exist.", "zero_point_terms": "They are harmonic, from the vibrations of 15 atoms at and around the reacting bonds, with all the others held. Each is for r²SCAN+rVV10's own states, and needn't suit a method whose value is between others."}, "known_errors": ["This sort of step missed our check against measurements. Against 6 measured barriers to the desorption of H₂ from Si, Ge and diamond, and of HCl and HBr from Ge, with zero-point terms added and the lowest of our mechanisms for each, r²SCAN+rVV10 was off by 0.33 eV on average (15% of their mean size), and too high in 4. On the same structures the error was 0.34 eV (15%) in HSE06-D3(BJ), 0.43 eV (19%) in rev-vdW-DF2, 0.49 eV (21%) in RPBE. Of 8 differences over 0.3 eV between those cases, r²SCAN+rVV10 had the right sign in 8, and was off by 0.63 eV (39%) on average. Most of the references rest on desorption peaks with an assumed prefactor, and are uncertain by about 15%. The largest misses, on diamond, are each for one mechanism. ", "In 94 random steps of this kind, a second search with two to four times the tries found a path more than 0.1 eV lower, or one with no barrier, in 6, where barriers averaged 1.0 eV. Six slower ones hadn't ended, and neither search can find a mechanism that wasn't among its routes.", "On our structures, mostly of non-metals, VASP's single points repeated 133 of r²SCAN+rVV10's barriers to 0.008 eV on average (1% of their mean size), and 159 reaction energies to 0.012 eV (1%). A finer k-mesh moved such values by under 0.01 eV on average (under 1%), and by 0.17 eV at most.", "Energies are electronic ones, extrapolated to no smearing, with no zero-point, thermal or entropy terms and no spin–orbit coupling. They hold for this slab and coverage, and the slab's size wasn't varied for this case."], "reacting_bonds": {"site_and_mechanism": "the two groups join and leave", "bonds_to_form": ["C126–H125"], "bonds_to_break": ["Al6–C126", "Al3–H125"]}, "outcome": "One saddle was found on the path. After that the atoms had to be dragged into the product's bonding, and fell out of it when they were let go, so the path's end is no minimum. The path's largest rise is from the surface before the step to the products apart.", "values": [{"quantity": "barrier, for a part of the step", "definition": "The energy of the saddle less that of the surface before the step.", "eV": {"r²SCAN+rVV10": 2.73, "HSE06-D3(BJ)": 2.81, "rev-vdW-DF2": 2.52, "RPBE": 2.32, "ωB97M-V": 3.15}, "agreement": "The slab's 4 methods with dispersion span 0.63 eV, or 23% of r²SCAN+rVV10's value.", "zero_point_term_to_add_eV": {"r²SCAN+rVV10": -0.08}}, {"quantity": "largest rise", "definition": "Each method's own largest rise from one state to a later one, between the reactants and the products, among the states that it calculated. In r²SCAN+rVV10 it's from the surface before the step to the products apart.", "eV": {"r²SCAN+rVV10": 2.77, "HSE06-D3(BJ)": 2.96, "rev-vdW-DF2": 2.52, "RPBE": 2.32, "ωB97M-V": 3.16}, "agreement": "The slab's 4 methods with dispersion span 0.64 eV, or 23% of r²SCAN+rVV10's value.", "zero_point_term_to_add_eV": {"r²SCAN+rVV10": 0.03}}, {"quantity": "reaction energy", "definition": "The energy of the products apart less that of the surface before the step. It's negative where the step releases energy. The surface after is the lowest of 2 relaxed forms.", "eV": {"r²SCAN+rVV10": 2.77, "HSE06-D3(BJ)": 2.96, "rev-vdW-DF2": 2.49, "RPBE": 1.64, "ωB97M-V": 3.16}, "agreement": "The slab's 4 methods with dispersion agree on the sign, and span 0.67 eV, or 24% of r²SCAN+rVV10's value. RPBE, without dispersion, has the same sign as r²SCAN+rVV10.", "zero_point_term_to_add_eV": {"r²SCAN+rVV10": 0.03}}], "notes": ["Where two minima follow each other on the path, the saddle between them wasn't located. They can differ in conformation or in bonding.", "No rate is given, since the barrier or the vibrations that were calculated don't support one."], "states": {"about": "All of these are r²SCAN+rVV10's, unless a key names another method. An atom's number is its place in the cell, and a bonded neighbour is any atom within about 1.3 times the sum of the covalent radii, which at a saddle can be a mere contact. Energies count from the surface before the step, with any arriving gas far away. An imaginary wavenumber is from DFT's curvature along a direction that the optimiser's model gave, so its size is a lower limit. Atoms' moments are Hirshfeld's. A slab's gap and edges are those of the whole thin slab at its k-points, surface states and underside included, so they aren't the material's own. Those points omit Γ, so they can overstate even the slab's gap, and serve only to compare states. Where a molecule has no bound empty level, its LUMO is a state of its box. The dipole is the whole cell's, and is positive where its positive end is on top.", "in_order": [{"state": "the surface before the step", "is": "a minimum", "energy_eV": 0.0, "lengths_Å": {"C126–H125": 2.97, "Al6–C126": 1.99, "Al3–H125": 1.58}, "bonded_neighbours_Å": {"Al3": "H125 1.58, N17 1.91, N15 1.92, N13 1.93", "Al6": "N17 1.91, N16 1.92, N20 1.94, C126 1.99", "H125": "Al3 1.58", "C126": "H132 1.09, H131 1.09, C127 1.54, Al6 1.99"}, "bader_charges_e": {"Al3": 2.44, "Al6": 2.45, "H125": -0.75, "C126": -0.67}, "gap_eV": {"r²SCAN+rVV10": 3.98, "HSE06-D3(BJ)": 4.8}, "band_edges_from_the_vacuum_eV": {"r²SCAN+rVV10": {"highest_filled": -7.32, "lowest_empty": -3.34}, "HSE06-D3(BJ)": {"highest_filled": -7.86, "lowest_empty": -3.07}}, "dipole_e_Å": 0.06}, {"state": "the path's start", "is": "a minimum", "energy_eV": 0.0, "lengths_Å": {"C126–H125": 2.97, "Al6–C126": 1.99, "Al3–H125": 1.58}}, {"state": "the saddle", "is": "a saddle", "energy_eV": 2.73, "lengths_Å": {"C126–H125": 1.44, "Al6–C126": 2.1, "Al3–H125": 2.27}, "angles_deg": {"Al6–C126–H125": 60, "Al3–H125–C126": 149}, "imaginary_wavenumber_per_cm": 1272, "bonded_neighbours_Å": {"Al3": "N13 1.89, N17 1.91, N15 1.98", "Al6": "H125 1.86, N16 1.88, N17 1.88, N20 1.92, C126 2.10", "H125": "Al6 1.86", "C126": "H132 1.09, H131 1.11, C127 1.53, Al6 2.10"}, "bader_charges_e": {"Al3": 2.01, "Al6": 2.48, "H125": -0.29, "C126": -0.55}, "moments_muB": {"cell": 0.0, "Al3": -0.21, "Al1": 0.19}, "gap_eV": {"r²SCAN+rVV10": 1.59, "HSE06-D3(BJ)": 1.9}, "dipole_e_Å": 0.14, "other_bonds_since_the_reactants": "Al1–C127 parted"}, {"state": "intermediate 1", "is": "a minimum", "energy_eV": 2.27, "lengths_Å": {"C126–H125": 1.11, "Al6–C126": 2.4, "Al3–H125": 2.93}, "other_bonds_since_the_reactants": "Al1–C127 parted"}, {"state": "the path's end", "is": "no minimum, but the point to which the atoms were dragged", "energy_eV": 2.61, "lengths_Å": {"C126–H125": 1.09, "Al6–C126": 3.7, "Al3–H125": 3.97}, "other_bonds_since_the_reactants": "Al1–C127 parted"}, {"state": "the surface after the step", "is": "a minimum", "bonded_neighbours_Å": {"Al3": "N17 1.89, N13 1.90, N15 1.96", "Al6": "N17 1.89, N16 1.90, N20 1.96"}, "bader_charges_e": {"Al3": 1.94, "Al6": 1.93}, "moments_muB": {"cell": 0.0, "Al3": -0.29, "Al6": 0.29}, "gap_eV": {"r²SCAN+rVV10": 1.4, "HSE06-D3(BJ)": 1.79}, "band_edges_from_the_vacuum_eV": {"r²SCAN+rVV10": {"highest_filled": -5.59, "lowest_empty": -4.2}, "HSE06-D3(BJ)": {"highest_filled": -5.7, "lowest_empty": -3.91}}, "dipole_e_Å": -0.17}, {"state": "the leaving gas", "is": "a molecule of C₂H₆", "lengths_Å": {"C126–H125": 1.09}, "bonded_neighbours_Å": {"H125": "C126 1.09", "C126": "H132 1.09, H125 1.09, H131 1.09, C127 1.52"}, "bader_charges_e": {"H125": -0.02, "C126": 0.06}, "homo_lumo_gap_eV": {"r²SCAN+rVV10": 8.37, "HSE06-D3(BJ)": 8.77}}]}, "structures": {"about": "Positions in Å of the reacting groups and the atoms that hold them, with the vacuum along +z. The slab is periodic in its plane, so two bonded atoms may be printed a cell apart. The minima and saddles are r²SCAN+rVV10's.", "the path's start": "Al1 3.59 0.04 15.96; Al3 0.87 1.57 16.14; Al6 3.57 3.03 16.18; N13 1.80 0.01 15.48; N15 -0.91 1.54 15.44; N16 4.51 1.54 15.42; N17 1.79 3.10 15.47; N20 4.46 4.62 15.52; H125 0.74 1.58 17.72; C126 3.56 2.45 18.09; C127 3.57 0.91 18.24; H128 3.57 0.56 19.28; H129 2.64 0.44 17.86; H130 4.50 0.45 17.86; H131 4.44 2.83 18.61; H132 2.69 2.83 18.62", "the saddle": "Al1 3.49 0.08 16.06; Al3 1.07 1.52 16.14; Al6 3.55 3.05 16.12; N13 1.75 -0.06 15.36; N15 -0.82 1.55 15.54; N16 4.50 1.57 15.45; N17 1.80 3.14 15.43; N20 4.47 4.63 15.51; H125 2.82 2.04 17.49; C126 3.55 3.04 18.22; C127 3.65 2.04 19.38; H128 4.14 2.50 20.24; H129 2.66 1.69 19.67; H130 4.25 1.17 19.08; H131 4.56 3.46 18.08; H132 2.85 3.84 18.45", "the surface after the step": "Al1 3.53 0.10 15.99; Al3 1.05 1.56 16.13; Al6 3.50 2.98 16.13; N13 1.76 -0.04 15.40; N15 -0.82 1.55 15.54; N16 4.52 1.56 15.40; N17 1.77 3.15 15.39; N20 4.44 4.59 15.54"}, "run_times": ["relaxations with the learned potential PET-MAD and D3(BJ) (132 atoms): 53 s on 8 vCPUs (AMD EPYC).", "search for the step's paths with the learned potential PET-MAD and D3(BJ) (132 atoms): 3,791 s on 16 vCPUs (AMD EPYC).", "r²SCAN+rVV10 relaxation in our DFT code, with the learned potential PET-MAD choosing the steps, 4 runs (124 to 132 atoms): 230 to 935 s each on 16 vCPUs (AMD EPYC 9755, Intel Xeon).", "r²SCAN+rVV10 single point in our DFT code, with a search for lower electronic states, 9 runs (124 to 132 atoms): 169 to 850 s each on 16 vCPUs (AMD EPYC 9755, Intel Xeon).", "r²SCAN+rVV10 search for saddles and their ends in our DFT code, with the learned potential PET-MAD choosing the steps (132 atoms): 25,548 s on 16 vCPUs (Intel Xeon).", "r²SCAN+rVV10 relaxation of a molecule in our DFT code, with the learned potential PET-MAD choosing the steps (8 atoms): 15 s on 8 vCPUs (AMD EPYC).", "r²SCAN+rVV10 single point of a molecule in our DFT code, with a search for lower electronic states (8 atoms): 28 s on 8 vCPUs (AMD EPYC 9755).", "rev-vdW-DF2 single point of a molecule in our DFT code, with a search for lower electronic states (8 atoms): 21 s on 8 vCPUs (Intel Xeon).", "RPBE single point of a molecule in our DFT code, with a search for lower electronic states (8 atoms): 13 s on 8 vCPUs (Intel Xeon).", "HSE06-D3(BJ) single point of a molecule in our DFT code, with a search for lower electronic states (8 atoms): 22 s on 8 vCPUs (Intel Xeon).", "ωB97M-V single point of a molecule in our DFT code, with a search for lower electronic states (8 atoms): 68 s on 8 vCPUs (Intel Xeon).", "rev-vdW-DF2 single point in our DFT code, with a search for lower electronic states (132 atoms): 73 s on 16 vCPUs (AMD EPYC).", "RPBE single point in our DFT code, with a search for lower electronic states (132 atoms): 62 s on 16 vCPUs (AMD EPYC).", "HSE06-D3(BJ) single point in our DFT code, with a search for lower electronic states (132 atoms): 580 s on 16 vCPUs (AMD EPYC).", "ωB97M-V single point in our DFT code, with a search for lower electronic states (132 atoms): 1,713 s on 16 vCPUs (AMD EPYC).", "rev-vdW-DF2 single points on 2 structures in our DFT code, with a search for lower electronic states (132 atoms): 366 s on 16 vCPUs (Intel Xeon).", "RPBE single points on 2 structures in our DFT code, with a search for lower electronic states (132 atoms): 339 s on 16 vCPUs (Intel Xeon).", "HSE06-D3(BJ) single points on 2 structures in our DFT code, with a search for lower electronic states (132 atoms): 50 s on one H100.", "ωB97M-V single points on 2 structures in our DFT code, with a search for lower electronic states (132 atoms): 121 s on one H100.", "r²SCAN+rVV10 force constants by finite differences in our DFT code, 3 runs (124 to 132 atoms): 1,192 to 7,795 s each on 16 vCPUs (Intel Xeon).", "r²SCAN+rVV10 force constants by finite differences in our DFT code (8 atoms): 202 s on 8 vCPUs (Intel Xeon)."]}